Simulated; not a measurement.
{"formula": "SrAuGe3", "space_group": "I4mm", "property": "Mössbauer parameters", "of": {"nucleus": "197Au"}, "method": {"name": "r²SCAN", "program": "dft", "known_error": "Those of linear gold(I) were 11 to 38% too small, and those of square-planar gold(III) up to 1.9 mm/s off, most of all where the measured one is near zero."}, "notes": ["Spin–orbit coupling is left out, which can move the gradients at and beside Au. In our tests it moved some heavy elements' by next to nothing, and Bi's in Bi₂Se₃ by over half.", "The line was fitted to shifts from −1.47 to +2.45 mm/s, so one outside that range may be further off."], "structure": {"cell": {"a": 4.611, "c": 10.206}, "sites": [["Sr", "2a", 0, 0, 0], ["Au", "2a", 0, 0, 0.3639], ["Ge", "2a", 0, 0, 0.6145], ["Ge", "4b", 0, 0.5, 0.2449]], "relaxed_in": "r²SCAN", "starting_structure": "a guess, made by putting other elements into a known structure and scaling its cell"}, "values": {"sites": {"Au": {"isomer_shift_mm_per_s": null, "quadrupole_splitting_mm_per_s": -0.68, "Vzz_1e21_V_per_m2": -6.42, "asymmetry": 0, "Vzz_axis": "along c (towards a neighbouring Ge)"}}}, "ground_state": {"method": "r²SCAN", "program": "dft", "energy_above_hull_meV_per_atom": 47, "magnetic_order": "none"}, "notes_on_the_results": {"notes": ["The parameters are for atoms at rest. Velocities are for the γ ray of 77.3 keV. The splitting has the sign of eQVzz, for the ground level's tabulated quadrupole moment Q of +547 mb (Stone, IAEA, INDC(NDS)-0833, 2021).", "At Au the isomer shift comes out as +2.80 mm/s.", "At Au, a coarser mesh of k-points changes the quadrupole splitting by 0.05 mm/s.", "By Löwdin's projections in the DFT code, Au's d orbitals hold 9.52 electrons, and dxy + dx²−y² − (dxz + dyz)/2 − dz² is −0.03, with z along the axis of Vzz. These counts move charge from anions to cations, so they compare only between sites with like neighbours, and to about 0.03 electron. A positive imbalance makes Vzz more positive, but uneven p orbitals, which aren't counted, often outweigh it.", "The isomer shift is against a source in Pt, from the density at the nucleus by a straight line that is fitted to the measured shifts of 12 sites. It misses those by nearly a fifth of their range, so the shift isn't given as a value."]}, "run_times": {"this_property": ["r²SCAN single point with electric field gradients (5 atoms, 3,888 k-points): 60 s on 4 vCPUs (Intel Xeon).", "r²SCAN single point with electric field gradients on a coarser k-mesh as a check (5 atoms, 2,025 k-points): 59 s on 4 vCPUs (Intel Xeon).", "r²SCAN single point (5 atoms, 864 k-points): 21 s on 4 vCPUs (AMD EPYC).", "Together these used 9.3 vCPU-minutes."]}}